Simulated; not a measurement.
{"formula": "Sr2CuAuAl4", "space_group": "Amm2", "property": "electric field gradients and quadrupole couplings", "method": {"name": "r²SCAN", "program": "dft", "known_error": "These runs use's own PAW data, which differ from the ground state's."}, "notes": ["The gradients are for atoms at rest. Vzz is the tensor's principal value of largest size. A coupling is the size of eQVzz/h, for the isotope's tabulated quadrupole moment Q (Stone, IAEA, INDC(NDS)-0833, 2021). A site's number counts its element's sites in the structure's order.", "Spin–orbit coupling is left out, which can move the gradients at and beside Au. In our tests it moved some heavy elements' by next to nothing, and Bi's in Bi₂Se₃ by over half."], "caution": "Some of these results are doubtful; see the notes after them.", "structure": {"cell": {"a": 7.338, "b": 4.196, "c": 11.653}, "sites": [["Sr", "2a", 0, 0, 0], ["Sr", "2b", 0.5, 0, 0.0956], ["Cu", "2a", 0, 0, 0.2737], ["Au", "2b", 0.5, 0, 0.8209], ["Al", "4c", 0.1808, 0, 0.7228], ["Al", "4c", 0.3031, 0, 0.3693]], "relaxed_in": "r²SCAN", "starting_structure": "a calculated one from the Open Quantum Materials Database"}, "values": {"sites": {"Sr1": {"Vzz_1e21_V_per_m2": 6.32, "asymmetry": 0.71, "isotope": "87Sr", "quadrupole_coupling_size_MHz": 46.6, "highest_NQR_line_MHz": 7.44}, "Sr2": {"Vzz_1e21_V_per_m2": -6.72, "asymmetry": 0.87, "isotope": "87Sr", "quadrupole_coupling_size_MHz": 49.5, "highest_NQR_line_MHz": 7.73}, "Cu": {"Vzz_1e21_V_per_m2": -1.15, "asymmetry": 0.22, "isotope": "63Cu", "quadrupole_coupling_size_MHz": 6.14, "highest_NQR_line_MHz": 3.09}, "Au": {"Vzz_1e21_V_per_m2": -13.2, "asymmetry": 1.0, "isotope": "197Au", "quadrupole_coupling_size_MHz": 174, "highest_NQR_line_MHz": 101}, "Al1": {"Vzz_1e21_V_per_m2": 2.08, "asymmetry": 0.17, "isotope": "27Al", "quadrupole_coupling_size_MHz": 7.39, "highest_NQR_line_MHz": 2.2}, "Al2": {"Vzz_1e21_V_per_m2": 2.11, "asymmetry": 0.21, "isotope": "27Al", "quadrupole_coupling_size_MHz": 7.47, "highest_NQR_line_MHz": 2.22}}}, "ground_state": {"method": "r²SCAN", "program": "dft", "energy_above_hull_meV_per_atom": 16, "magnetic_order": "none"}, "notes_on_the_results": {"notes": ["At Au, a coarser mesh of k-points changes the gradient by 5%.", "By Löwdin's projections in the DFT code, Au's d orbitals hold 9.53 electrons, and dxy + dx²−y² − (dxz + dyz)/2 − dz² is +0.02, with z along the axis of Vzz. These counts move charge from anions to cations, so they compare only between sites with like neighbours, and to about 0.03 electron. A positive imbalance makes Vzz more positive, but uneven p orbitals, which aren't counted, often outweigh it.", "The gradient at Au is less sure than the known error says. Those of linear gold(I) were 11 to 38% too small, and those of square-planar gold(III) up to 1.9 mm/s off, most of all where the measured one is near zero.", "At Sr1, Sr2, Cu, Al1 and Al2, a coarser mesh of k-points may change the gradient by up to a quarter, or by 0.04 × 10²¹ V/m² where it is small.", "Where the asymmetry is near 1, Vzz's sign and axis say little."]}, "run_times": {"this_property": ["r²SCAN single point with electric field gradients (8 atoms, 2,240 k-points): 3.1 min on 4 vCPUs (Intel Xeon).", "r²SCAN single point with electric field gradients on a coarser k-mesh as a check (8 atoms, 1,120 k-points): 82 s on 4 vCPUs (Intel Xeon).", "r²SCAN single point (8 atoms, 540 k-points): 40 s on 4 vCPUs (AMD EPYC).", "Together these used 21 vCPU-minutes."]}}